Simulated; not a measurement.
{"material": "A free film of monoclinic (P2₁/c) Hf0.5Zr0.5O2 with (011) faces, 12 layers of cations thick, at its crystal's own lattice, bare", "series": ["A free film of monoclinic (P2₁/c) Hf0.5Zr0.5O2 with (011) faces, at its crystal's own lattice, bare. What changes is the thickness.", "A free film of a compound in the phase monoclinic (P2₁/c) with (011) faces, 12 layers of cations thick, at its crystal's own lattice, bare. What changes is the compound.", "A free film of Hf0.5Zr0.5O2 with faces that come from the fluorite cube's {110}, 12 layers of cations thick, at its crystal's own lattice, bare. What changes is the phase and its face."], "method": "Plane-wave PAW DFT in VASP 6.6.1, with static nuclei and a 600 eV cutoff, on a neutral periodic film of Zr12Hf12O48 with 14 Å of vacuum and a dipole correction. It was cut from the crystal's r²SCAN+rVV10 structure (indexed on a cell of 5.107, 5.209 and 5.268 Å at 90.0°, 99.2° and 90.0°), with a face of 5.107 × 7.409 Å at 83.5°. Hf and Zr fill alternate planes, which cross the film. Energies are on a 3×1 k-mesh that is shifted off Γ. Levels are on a 2×2 one with Γ, which can miss a band's edge, and so are HSE06's energies, as differences from r²SCAN+rVV10's. One-shot HSE06 is HSE06's energy and levels on r²SCAN+rVV10's orbitals, without self-consistency. There is no vibrational energy, substrate or electrode. The learned potential PET-MAD, with an electrostatic term of ours, relaxed 474 arrangements of a face on 1 cut between the layers of cations, with the inside held, and then 10 whole films. It also relaxed 7 starts made from the forms that like films take at another thickness or strain, in a smaller cell or in a like compound, or from its own with Hf and Zr exchanged. With steps from PET-MAD, r²SCAN+rVV10 relaxed 1 structure. No larger cell was searched, and no other phase unless this film or a like one fell into it. Every atom was free, with no symmetry. The other functionals' values are single points on that structure and on its crystal's. By our own marks, a film keeps its phase if at most a twentieth of its middle layers' bonds break, as few are new, and as vectors they lie within 0.42 Å of the crystal's on average. A bond that moves by over 1.2 Å counts as broken.", "known_errors": ["r²SCAN+rVV10's bare surface energies, as means over Wulff shapes, against 17 measured on oxides, nearly all by calorimetry on powders: 28% off on average (our mark is 25%), and 7 are too large in size; the changes between them are 79% off (mark 50%), and 37 of 49 go the right way. This missed our marks. The measurements disagree too: monoclinic ZrO2 has 3.45 J/m² by its heat of solution (Radha et al., 2009), and 1.93 by that of adsorbing water (Drazin and Castro, 2015).", "r²SCAN+rVV10's shifts of the outer atoms, against 18 from diffraction on TiO2, Al2O3, MgO and ZnO: 64% off on average (our mark is 40%), and 12 are too large in size; 16 of 18 have the right sign. This missed our marks.", "The crystals' ionisation energies in HSE06, one-shot or self-consistent, against 9 from photoemission on oxides and GaN: 7% off on average (our mark is 10%), and 3 are too large in size; the changes between them are 71% off (mark 50%), and 24 of 27 go the right way. This missed our marks.", "A search with twice the effort, from another seed, found a lower form, by over 0.02 J/m², in 0 of 40 bare films that keep their phase. The largest gain was 0.00 J/m², or 0% of their mean surface energy.", "The records give the forms so found, but a film with no such start may have missed as much.", "In PBEsol, Quantum ESPRESSO's energies for each area differ from VASP's by 1.1% on average, in 82 of our bare films.", "On average over the 306 of our bare Hf0.5Zr0.5O2 films that had both, one-shot HSE06 differs from self-consistent HSE06 by 0.2% in the energy for each area, +0.05 eV (+0.6%) in the ionisation energy and +0.13 eV (+2.4%) in the gap."], "thickness_at_the_crystal's_density_nm": 2.21, "r²SCAN+rVV10_phase": "Of the 78 bonds that its middle has as cut, it has broken 0, and it has made 0 new. As vectors they lie 0.01 Å from the crystal's. The coordination there is 6.8. So it keeps its phase.", "energies": {"about": "The film's energy over that of its crystal, for the area of its two faces, so it's their mean.", "surface_energy_J_per_m2": {"r²SCAN+rVV10": 1.889, "r²SCAN": 1.665, "PBEsol": 1.559, "LDA": 1.76, "one-shot HSE06": 1.545, "spread_as_percent_of_the_main_value": 18}, "the_compound's_usual_phase": "monoclinic (P2₁/c)", "the_film's_energy_over_that_phase's_crystal_meV_per_cation": {"r²SCAN+rVV10": 369.4, "r²SCAN": 325.5, "PBEsol": 304.8, "LDA": 344.1, "one-shot HSE06": 302.1}}, "r²SCAN+rVV10_stress": {"about": "The film's stress beyond its crystal's, as the mean of its two faces. It's positive where a face would shrink, and x is along the cell's first axis.", "surface_stress_N_per_m": {"xx": -1.51, "yy": 2.1, "xy": 0.24}}, "levels_eV": {"the_top's_vacuum_over_the_bottom's": {"r²SCAN+rVV10": -0.02, "r²SCAN": -0.02, "PBEsol": -0.02, "LDA": -0.03}, "about_the_edges": "Against the vacuum beside each face. The film's own edges are its last filled and first empty levels, wherever in the film they lie. The crystal's edges are those of the bulk, placed by the mean potential at the middle layers' cations, so they leave out surface states and confinement.", "the_film's_own_edges": {"r²SCAN+rVV10": {"top": {"ionisation_energy": 6.27, "electron_affinity": 2.08}, "bottom": {"ionisation_energy": 6.3, "electron_affinity": 2.1}, "gap": 4.2}, "one-shot HSE06": {"top": {"ionisation_energy": 7.03, "electron_affinity": 1.64}, "bottom": {"ionisation_energy": 7.05, "electron_affinity": 1.66}, "gap": 5.39}}, "the_crystal's_edges": {"r²SCAN+rVV10": {"top": {"ionisation_energy": 6.3, "electron_affinity": 2.04}, "bottom": {"ionisation_energy": 6.33, "electron_affinity": 2.06}, "gap": 4.27}, "one-shot HSE06": {"top": {"ionisation_energy": 7.03, "electron_affinity": 1.59}, "bottom": {"ionisation_energy": 7.06, "electron_affinity": 1.61}, "gap": 5.45}}}, "r²SCAN+rVV10_structure": {"about": "Coordinations are Hoppe's effective ones, with their weighted bond lengths. An anion's charge is Bader's, with its hydrogens'. A face's anions are those down to 1.2 Å under its outer layer of cations.", "space_group_within_0.05_A": "P1", "its_cut_leaves_two_like_faces": true, "the_crystal": {"coordination": 6.7, "bond_A": 2.134, "bader_charge_e": 2.66, "anions": ["4 O on 3 cations at 2.09 Å, -1.31 e", "4 O on 4 cations at 2.20 Å, -1.36 e"]}, "layers_of_cations_from_the_top": {"coordination": [5.2, 6.5, 6.8, 6.8, 6.8, 6.7, 6.7, 6.8, 6.7, 6.8, 6.3, 5.3], "bond_A": [2.069, 2.131, 2.131, 2.136, 2.134, 2.134, 2.134, 2.134, 2.136, 2.133, 2.126, 2.07], "bader_charge_e": [2.58, 2.65, 2.66, 2.66, 2.66, 2.66, 2.66, 2.66, 2.66, 2.66, 2.64, 2.59]}, "spacings_between_them_A": [1.282, 2.263, 1.494, 2.163, 1.528, 2.149, 1.529, 2.162, 1.496, 2.282, 1.259], "their_changes_from_the_crystal's_percent": [-16.6, 5.6, -2.8, 1.0, -0.6, 0.3, -0.6, 0.9, -2.7, 6.5, -18.1], "each_face's_anions_and_any_foreign_ones_inside": {"top": ["1 O on 2 cations at 1.98 Å, -1.21 e", "4 O on 3 cations at 2.13 Å, -1.32 e"], "bottom": ["1 O on 2 cations at 1.98 Å, -1.21 e", "4 O on 3 cations at 2.12 Å, -1.32 e"]}, "cell_A": [[5.107, 0.0, 0.0], [0.842, 7.361, 0.0], [0.0, 0.0, 34.8]], "fractional_positions": {"O": "0.0917 0.4908 0.7983; 0.6669 0.1248 0.7953; 0.5894 0.6511 0.7904; 0.0827 0.8526 0.7696; 0.2446 0.1649 0.7613; 0.7516 0.3692 0.7389; 0.6429 0.8821 0.7345; 0.2785 0.5102 0.7302; 0.1515 0.9940 0.6930; 0.7890 0.6246 0.6891; 0.6838 0.1441 0.6844; 0.1866 0.3401 0.6600; 0.3387 0.6600 0.6571; 0.8302 0.8659 0.6331; 0.7294 0.3816 0.6301; 0.3561 0.0052 0.6245; 0.2368 0.4967 0.5869; 0.8713 0.1222 0.5831; 0.7677 0.6421 0.5786; 0.2688 0.8395 0.5538; 0.4195 0.1603 0.5522; 0.9130 0.3648 0.5278; 0.8116 0.8814 0.5243; 0.4397 0.5042 0.5190; 0.3207 0.9973 0.4811; 0.9540 0.6211 0.4772; 0.8513 0.1420 0.4728; 0.3515 0.3391 0.4481; 0.5016 0.6598 0.4467; 0.9967 0.8646 0.4220; 0.8941 0.3806 0.4184; 0.5234 0.0041 0.4132; 0.4046 0.4981 0.3754; 0.0364 0.1212 0.3715; 0.9342 0.6411 0.3674; 0.4334 0.8394 0.3431; 0.5832 0.1602 0.3409; 0.0808 0.3639 0.3162; 0.9780 0.8776 0.3124; 0.6086 0.5077 0.3067; 0.4854 0.9975 0.2702; 0.1240 0.6198 0.2662; 0.0125 0.1388 0.2618; 0.5269 0.3363 0.2383; 0.6865 0.6470 0.2306; 0.1813 0.8576 0.2104; 0.0977 0.3752 0.2060; 0.6704 0.0099 0.2017", "Hf": "0.4445 0.9193 0.7826; 0.9208 0.6206 0.7517; 0.5192 0.4214 0.6852; 0.9953 0.1279 0.6417; 0.5987 0.9186 0.5794; 0.0780 0.6267 0.5357; 0.6805 0.4179 0.4740; 0.1611 0.1265 0.4299; 0.7649 0.9178 0.3678; 0.2439 0.6284 0.3251; 0.8535 0.4115 0.2621; 0.3285 0.1190 0.2203", "Zr": "0.4363 0.3883 0.7817; 0.9119 0.0950 0.7389; 0.5190 0.8764 0.6754; 0.0008 0.5863 0.6330; 0.6031 0.3773 0.5710; 0.0851 0.0861 0.5268; 0.6862 0.8770 0.4651; 0.1671 0.5854 0.4213; 0.7684 0.3766 0.3592; 0.2453 0.0825 0.3159; 0.8429 0.8853 0.2478; 0.3216 0.5839 0.2172"}}, "run_times": ["a crystal's r²SCAN+rVV10 relaxation in VASP, with steps from PET-MAD (12 atoms): 255 s on 16 vCPUs (AMD EPYC).", "a search of the faces with the learned potential PET-MAD, 2 runs (72 atoms): 205 to 335 s each on 16 vCPUs (AMD EPYC).", "a film's r²SCAN+rVV10 relaxation in VASP, with steps from PET-MAD (72 atoms): 754 s on 32 vCPUs (Intel Xeon).", "relaxations with the learned potential PET-MAD, 2 runs (72 atoms): 41 to 50 s each on 8 vCPUs (AMD EPYC, Intel Xeon).", "a film's single points in VASP, in r²SCAN+rVV10, r²SCAN, PBEsol and the LDA, with Bader's charges by critic2 (72 atoms): 1,079 s on 32 vCPUs (Intel Xeon).", "a film's one-shot HSE06 single point in VASP, after one in r²SCAN+rVV10 (72 atoms): 2,109 s on 16 vCPUs (AMD EPYC).", "a crystal's single points in VASP, in r²SCAN+rVV10, r²SCAN, PBEsol and the LDA, with Bader's charges by critic2 (12 atoms): 194 s on 8 vCPUs (Intel Xeon).", "a crystal's one-shot HSE06 single point in VASP, after one in r²SCAN+rVV10, 2 runs (12 atoms): 210 to 284 s each on 8 vCPUs (AMD EPYC).", "a crystal's single points in VASP, in r²SCAN+rVV10, r²SCAN, PBEsol and the LDA, with Bader's charges by critic2 (12 atoms): 322 s on 16 vCPUs (AMD EPYC)."]}